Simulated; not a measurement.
{"film": "amorphous In–Ga–Sn oxide (In:Ga:Sn = 4:1:1)", "defect": "one H in an oxygen vacancy", "series": "Single H atoms in oxygen vacancies in amorphous In–Ga–Sn oxide (In:Ga:Sn = 4:1:1), from site to site", "method": "Plane-wave PAW DFT in our DFT code, at the one k-point (¼, ¼, ¼) and at the film's own fixed lattice. r²SCAN found the structures, with the middle of a smooth cutoff at 330 eV in the searches and then at 540 eV. HSE06, DD-PBE0 and HISS are single points at those structures, at 510 eV. DD-PBE0 has 1/ε∞ = 0.254 of exact exchange, by the film's calculated ε∞, and HISS is a double range-separated hybrid. An even number of electrons was relaxed without spin, and then tested for a lower magnetic state in r²SCAN, but in the hybrids only at saddles with a narrow gap. \"HSE06, relaxed\" is no single point, but has each structure converged again in HSE06. At each charge DFT relaxed starting structures about the site, and for a full shell that stayed there a learned potential proposed more. The lowest form at the site was taken, which needn't be the lowest in the cell. Where hops were searched, it then settled, step by step, into any lower minimum that it reaches with its electrons kept, either over less than 0.2 eV or, if that minimum is no hop away, by a way no higher than its lowest hop. Values are for the settled form unless they say otherwise. Only forms with the H on metal were searched, and a hydroxyl beside trapped electrons may lie lower, as one did by 1.1 eV in r²SCAN in a cell of amorphous SnO₂. Further electrons count as the defect's if a metal within 4.2 Å of the H has a good share of them, so their trap may be a new bond beside it. Some starts at −1 moved metals, an O or the H by 1 to 3 Å to make room for one, and how fast such a form arises is unknown. The learned potential followed up only the first round of those starts, and only where that gave a new or lower form. A formation energy has the Fermi level at the conduction edge, counts O from ½O₂ and H from ½H₂ at rest, and has Kumagai and Oba's correction for a charge's images. A level (q/q′) is the Fermi level at which those charges tie. Levels are counted from the same method's conduction edge in the perfect cell, with its atoms at rest, so a negative one is in the gap and a positive one in the band. That edge is at Γ, from a 2×2×2 mesh. Electrons that spread over more than a quarter of the atoms are the band's, and give no value. Atoms' shares and charges, lengths and harmonic wavenumbers are r²SCAN's. A free energy adds the ideal gas and three modes for each atom that comes or goes, and no other change in the film's vibrations or edges. To see whether the glass itself had relaxed, each full shell's form was undone, with any missing O put back in the best of up to 25 holes. A form one hop away wasn't, and may include such a gain. It's the end of one of the lowest few hops, and others may end lower. A metal counts as bonded to O and to H within 2.65 and 2.45 Å for In, 2.35 and 2.2 Å for Ga and 2.6 and 2.35 Å for Sn. A bond to O is broken or made if it passes that by 0.15 Å on both sides. Coordinates are in Å from the O, the vacant site, the H or the middle of two H.", "film's_making": "The film is modelled by 6 cubic and periodic cells of 155 atoms, with no surface and no hydrogen of their own. They're fully oxidised (In at +3, Ga at +3, Sn at +4), so no cation dopes them, and they have no carriers. A learned potential cooled each from a melt, at 30 K/ps from 1,900 to 700 K, at no pressure. Its cations began mixed at random, and cells so small can't show whether they would separate. r²SCAN relaxed the cells to zero pressure, though a cube keeps a shear stress, mostly of 1 to 2 GPa, and aged them: it put a vacancy (neutral, and +2) or a proton at each O, or a hydride beside each metal atom, relaxed, undid that and relaxed again, and kept forms that were over 0.04 eV lower with no O–O or metal–metal bond. A wider search can still find lower ones. A sputtered or ALD film isn't made so, and its structure may differ.", "known_errors": "A random sample of defects was repeated, across some tens of amorphous oxides of In or Sn with various other cations. At the same structures, 34 r²SCAN levels differed in VASP by 0.03 eV, and 70 formation energies by 0.05 (root mean squares; 2 and 4% of the gap). From each method's conduction edge, 136 levels lay on average 0.53 eV higher in r²SCAN than in the RPA with G₀W₀'s edge, and 0.38 higher in HSE06 (20 and 14% of G₀W₀'s gap). DD-PBE0's and HISS's differed from the RPA's by 2 and 4% of it (root mean squares), though their gaps are 19 and 23% wider. None of those was a one-electron level, or that of a hydroxyl's own search. The following tests are of the same methods in amorphous In–Ga–Zn oxides, and not in this film. At 34 sites r²SCAN's search was repeated with twice the effort and another seed. Of their 60 forms, 49 kept their energy within 0.05 eV. Seven came out lower, by up to 0.4 eV (about 30% of r²SCAN's gap), and four higher, by up to 0.75. Forms in five compositions were relaxed again in cells eight times as large, in r²SCAN at the lower cutoff and with no new search. Some bare vacancies then gave their electrons to the band, and fell by 0.4 to 1.5 eV (30% of r²SCAN's gap or more), so the small cell can hold forms that a film wouldn't. They were all three neutral ones whose filled level lay within 0.3 eV of the conduction edge, three of 13 from there to 0.7, and seven of nine at +1 within 0.6, but none of 13 deeper forms. With electrons kept at the defect, 39 levels moved by 0.05 eV (root mean square; 4% of that gap), and 81 formation energies by 0.06, but 20 others, in which more than five atoms move over 0.5 Å, by 0.18 (15%). Those tests were made before starts that rearrange the film were added at −1. With about twice the starts, that form's energy then stayed within 0.05 eV at 11 of 16 sites, fell at two, by up to 0.7 eV (about half of r²SCAN's gap), and rose at three, by up to 0.5. In cells eight times as large, 20 forms with two electrons trapped beside one H were relaxed again too. Five of the nine whose filled level lay over r²SCAN's conduction edge or within 0.3 eV of it gave them to the band, but none of 11 deeper ones. With their electrons kept, their levels moved by 0.05 eV (root mean square; 3% of r²SCAN's gap).", "lab_check": "Nothing that this method gives for defects in this film has been checked against measurements. Against six measured amorphous oxides with Sn or Mg, HSE06's gaps were on average 31% too narrow, and HISS's and DD-PBE0's 12 and 15% off (root mean squares). What follows is of the same method in oxides of In, Ga and Zn alone. We found no measured thermodynamic level or formation energy of this defect in an amorphous film, so those and their trends with composition are unchecked. In crystalline ZnO, r²SCAN makes H on an O site a shallow donor, as is observed. Five of hydrogen's harmonic wavenumbers in crystalline ZnO and In₂O₃ were 5.3% from measured ones in r²SCAN (root mean square, with the stretches' anharmonicity taken out), which just misses our bar of 5%. This defect's two were 8% low and 5% high. HSE06's gap of amorphous InGaZnO₄ is 21% under measured ones, and DD-PBE0's and HISS's are 8 to 9% over.", "cell": {"atoms": "In40 Ga10 Sn10 O95", "side_Å": 12.57, "film's_density_g/cm³": 6.61}, "site": "cell 6, site 123 (In3Ga), an O that was chosen at random, apart from its cell's others", "that_O_in_the_perfect_film": {"its_metals_(and_how_many_O_each_has)": "Ga at 1.92 Å (4 O), In at 2.22 Å (6 O), In at 2.24 Å (6 O), In at 2.33 Å (6 O)", "Bader_charge_e": -1.29, "electron's_potential_energy_over_the_mean_at_O_eV": -0.24, "atoms_within_3.5_Å_xyz": "O 0.00 0.00 0.00; Ga 1.00 -1.38 -0.90; In -0.01 -0.65 2.12; In -0.01 2.21 -0.35; In -1.85 -0.22 -1.40; O -0.63 -2.46 -0.77; O 2.72 0.18 -0.49; O -2.69 -0.72 0.40; O 1.32 -0.72 -2.59; O -1.39 2.39 1.28; O -1.78 2.01 -1.63; O 1.79 2.61 0.66; O 1.01 1.14 2.86; O 1.06 2.17 -2.22; O 1.49 -2.08 2.09; O 2.35 -2.52 -0.41"}, "cell's_gap_eV": {"r²SCAN": 1.16, "HSE06": 2.16, "DD-PBE0": 2.89, "HISS": 3.15, "HSE06, relaxed": 2.25}, "calculated_static_permittivity_in_the_correction": 15.8, "charges": [{"charge": "+1", "starting_structures": "27", "hydrogen_is": "H on metal", "hydrogen": [{"nearest_O_Å": 2.465, "its_metals": "Ga at 1.77 Å (4 O), In at 1.90 Å (5 O)", "Bader_charge_e": -0.47}], "from_the_chosen_site_Å": 0.61, "film's_change": {"furthest_move": "O by 1.16 Å", "move_over_0.5_Å": "3 O and 1 In", "bonds_broken": "3 In–O", "bonds_made": "3 In–O"}, "atoms_within_3.5_Å_xyz": "H 0.00 0.00 0.00; Ga 0.73 -1.14 -1.14; In -0.10 -0.38 1.86; O 2.19 0.32 -1.08; O -0.74 -2.36 -0.81; O -2.64 -0.39 -0.26; O -0.01 -0.67 -2.76; O 1.33 -1.85 1.75; In -0.36 2.75 -0.87; O 0.82 1.50 2.49; O 2.12 -2.28 -0.79; O -1.98 0.43 2.49; O 1.54 2.88 0.16; O -1.58 2.77 0.81; In -2.23 -0.65 -2.37; O -1.44 -2.25 2.13", "H's_wavenumbers_cm⁻¹": [1399, 944, 761], "formation_energy_eV": {"r²SCAN": 2.97, "HSE06": 2.86, "DD-PBE0": 3.18, "HISS": 3.42, "HSE06, relaxed": 2.9}, "of_which_the_images'_correction_in_r²SCAN_eV": 0.07, "to_add_for_a_free_energy_eV": {"for its H, against 0.05 bar of H₂": {"100 °C": 0.31}, "note": "Those two gases can't be in equilibrium together. In H₂, water sets a far lower potential for O, which wasn't calculated."}}, {"charge": "0", "starting_structures": "10, of which 9 gave electrons to the conduction band", "hydrogen_is": "H on metal", "hydrogen": [{"nearest_O_Å": 2.584, "its_metals": "Ga at 1.72 Å (3 O), In at 2.06 Å (5 O)", "Bader_charge_e": -0.49}], "trapped_electrons": {"of_the_highest_filled_level": "Ga with 3 O has 26% (and gains 0.44 e), In with 4 O has 13% (and gains 0.34 e)", "closest_of_those_metals": "Ga–In at 2.98 Å, against 3.06 in the perfect film"}, "from_the_chosen_site_Å": 0.6, "film's_change": {"furthest_move": "O by 2.69 Å", "move_over_0.5_Å": "3 O and 2 In", "bonds_broken": "1 In–O and 1 Ga–O", "bonds_made": "3 In–O"}, "trapped_electrons'_Kohn–Sham_level_eV": {"r²SCAN": -0.81, "HSE06": -1.4, "DD-PBE0": -2.1, "HISS": -2.12, "HSE06, relaxed": -1.38}, "formation_energy_eV": {"r²SCAN": 6.74, "HSE06": 6.75, "DD-PBE0": 6.78, "HISS": 7.35, "HSE06, relaxed": 6.71}}, {"charge": "−1", "starting_structures": "106, of which 83 gave electrons to the conduction band, 4 went to another place or bonding and 2 trapped their charge elsewhere in the film", "hydrogen_is": "H on metal", "hydrogen": [{"nearest_O_Å": 2.479, "its_metals": "Ga at 1.71 Å (4 O), In at 1.86 Å (5 O)", "Bader_charge_e": -0.46}], "trapped_electrons": {"of_the_highest_filled_level": "Ga with 3 O has 21% (and gains 0.69 e), In with 4 O has 13% (and gains 0.50 e)", "closest_of_those_metals": "Ga–In at 2.54 Å, against 3.06 in the perfect film"}, "from_the_chosen_site_Å": 0.77, "film's_change": {"furthest_move": "O by 1.81 Å", "move_over_0.5_Å": "9 O, 1 Ga and 4 In", "bonds_broken": "6 In–O and 2 Ga–O", "bonds_made": "7 In–O and 2 Ga–O"}, "atoms_within_3.5_Å_xyz": "H 0.00 0.00 0.00; Ga 0.68 -1.06 -1.15; In -0.09 -0.32 1.83; O 2.17 0.39 -1.14; O -0.60 -2.41 -0.68; O -2.54 -0.39 -0.49; O -0.09 -0.51 -2.73; O 1.31 -1.81 1.73; O 0.91 1.51 2.39; In -1.06 2.70 -0.95; Ga 0.10 2.83 1.31; O -2.10 0.41 2.29; O 2.12 -2.19 -0.84; O 1.71 2.91 0.24; In -2.27 -0.22 -2.57; O -1.51 -2.28 2.09; In -2.57 -2.29 0.19", "H's_wavenumbers_cm⁻¹": [1579, 1033, 737], "trapped_electrons'_Kohn–Sham_level_eV": {"r²SCAN": -0.37, "HSE06": -0.97, "DD-PBE0": -1.67, "HISS": -1.59, "HSE06, relaxed": -1.05}, "formation_energy_eV": {"r²SCAN": 6.3, "HSE06": 5.76, "DD-PBE0": 5.45, "HISS": 5.58, "HSE06, relaxed": 5.66}, "of_which_the_images'_correction_in_r²SCAN_eV": 0.09, "to_add_for_a_free_energy_eV": {"note": "Those two gases can't be in equilibrium together. In H₂, water sets a far lower potential for O, which wasn't calculated."}}], "level_(+1/−1)_from_the_conduction_edge_eV": {"r²SCAN": 1.67, "HSE06": 1.45, "DD-PBE0": 1.13, "HISS": 1.08, "HSE06, relaxed": 1.38}, "stable_charge_at_the_conduction_edge,_before_any_hop": {"r²SCAN": "+1", "HSE06": "+1", "DD-PBE0": "+1", "HISS": "+1", "HSE06, relaxed": "+1"}, "those_methods_agree_on_it": true, "formation_energy_of_this_site's_vacancy_with_no_H,_before_any_settling_elsewhere,_by_charge_eV": {"+2": {"r²SCAN": 2.78, "HSE06": 2.8, "DD-PBE0": 3.45, "HISS": 3.84, "HSE06, relaxed": 2.88}, "0": {"r²SCAN": 4.13, "HSE06": 3.95, "DD-PBE0": 4.0, "HISS": 4.55, "HSE06, relaxed": 3.93}}, "energy_of_filling_it_from_H₂,_for_each_H,_with_electrons_at_the_conduction_edge_eV": {"from charge 0 to +1": {"r²SCAN": -1.16, "HSE06": -1.1, "DD-PBE0": -0.82, "HISS": -1.13, "HSE06, relaxed": -1.03}, "from charge +2 to +1": {"r²SCAN": 0.19, "HSE06": 0.06, "DD-PBE0": -0.27, "HISS": -0.42, "HSE06, relaxed": 0.02}}, "notes": ["At charge 0, the program warns of unconfirmed_state in HSE06, DD-PBE0, HISS and relaxed HSE06.", "At charge −1, a start whose charge was trapped further off, and so doesn't count as this defect's, lay 1.1 eV lower in the search.", "At charge −1, a start in which the vacancy or its H went to another place or bonding lay 0.6 eV lower in the search.", "At charge −1, the film doesn't go back once the defect is undone, but in r²SCAN stays 0.12 eV over where it began."], "note_on_the_runs": "A run of rough relaxations has up to four, with the time of all and the steps of the longest.", "run_times": ["rough r²SCAN relaxations of a search, in our DFT code, 75 runs (155 atoms): 59 to 2,132 s each on 4 vCPUs (AMD EPYC, AMD EPYC 9755, Intel Xeon).", "relaxations with a learned potential, and not DFT (155 atoms): 6 s on one shared H100.", "r²SCAN relaxation and single point, in our DFT code, 5 runs (155 atoms): 205 to 511 s each on 8 vCPUs (AMD EPYC, AMD EPYC 9755, Intel Xeon).", "single points in HSE06, DD-PBE0, HISS, with the search for lower states, in our DFT code, 4 runs (155 atoms): 42 to 161 s each on one H100.", "HSE06 relaxation and single point, in our DFT code, 4 runs (155 atoms): 20 to 94 s each on one H100.", "r²SCAN force constants by finite differences, in our DFT code, 3 runs (155 atoms): 214 to 324 s each on 8 vCPUs (AMD EPYC, AMD EPYC 9755).", "the molecule O₂ in each method, in our DFT code (2 atoms): 59 s on one H200.", "the molecule H₂ in each method, in our DFT code (2 atoms): 42 s on one H200.", "single points in r²SCAN, HSE06, DD-PBE0, HISS, with the search for lower states, in our DFT code (155 atoms): 126 s on one H100.", "single points in HSE06, with the search for lower states, in our DFT code (155 atoms): 38 s on one H100."]}